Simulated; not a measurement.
{"formula": "TlAgI2", "space_group": "I4/mcm", "property": "infrared spectrum", "method": {"name": "r²SCAN+rVV10, from the harmonic vibrations at Γ and the Born charges, with the response to a field in r²SCAN", "program": "dft", "known_error": "In our tests of r²SCAN on 200 measured infrared and Raman lines of 41 crystals, half of the frequencies were within 1.6% and nine in ten within 7%, soft ones worst, but no intensity was compared with a measurement."}, "notes": ["Only a few kinds of bond are examined in naming a mode's motion, so it may also stretch others.", "The lines are at their harmonic, transverse frequencies. Stability away from Γ wasn't calculated. Intensities are areas, averaged over directions and for a mole of the formula as it's written. A relative one has the largest as 100, and is null where symmetry forbids the line. Brackets give the direction of the field that is absorbed. Only the main shares of the kinetic energy are given.", "The values leave out spin–orbit coupling.", "The remaining notes are on the crystal's structure and ground state.", "r²SCAN+rVV10 puts Cu's and Ag's filled d levels too high, so such a compound's gap is typically 1 to 2 eV too narrow, and can close.", "With spin–orbit coupling a gap in r²SCAN+rVV10 is usually too narrow, so it needn't be nearer the real one than the gap without."], "values": {"infrared_active_lines": 5, "strongest_line_cm-1": 60, "its_intensity_km_per_mol": 137, "total_intensity_km_per_mol": 255, "highest_polar_longitudinal_frequency_cm-1": 122, "lines": [{"frequency_cm-1": 23, "symmetry": "Eg", "relative_intensity": null, "raman_active": true, "kinetic_energy": "Tl 73%, Ag 18%"}, {"frequency_cm-1": 33, "symmetry": "Eu (⊥ c)", "relative_intensity": 15, "raman_active": false, "kinetic_energy": "Tl 50%, Ag 30%, I 20%"}, {"frequency_cm-1": 33, "symmetry": "A2g", "relative_intensity": null, "raman_active": false, "kinetic_energy": "Tl 62%, I 38%"}, {"frequency_cm-1": 35, "symmetry": "A2u (∥ c)", "relative_intensity": 19, "raman_active": false, "kinetic_energy": "Tl 64%, I 23%"}, {"frequency_cm-1": 37, "symmetry": "Eg", "relative_intensity": null, "raman_active": true, "kinetic_energy": "Ag 57%, Tl 27%, I 16%"}, {"frequency_cm-1": 49, "symmetry": "B2g", "relative_intensity": null, "raman_active": true, "kinetic_energy": "Ag 54%, I 46%"}, {"frequency_cm-1": 60, "symmetry": "B1g", "relative_intensity": null, "raman_active": true, "kinetic_energy": "I 100%"}, {"frequency_cm-1": 60, "symmetry": "Eu (⊥ c)", "relative_intensity": 100, "raman_active": false, "kinetic_energy": "I 66%, Ag 20%"}, {"frequency_cm-1": 68, "symmetry": "A2g", "relative_intensity": null, "raman_active": false, "kinetic_energy": "I 62%, Tl 38%"}, {"frequency_cm-1": 84, "symmetry": "B1u", "relative_intensity": null, "raman_active": false, "kinetic_energy": "I 100%"}, {"frequency_cm-1": 96, "symmetry": "Eu (⊥ c)", "relative_intensity": 8, "raman_active": false, "kinetic_energy": "I 69%, Ag 31%", "motion": "stretches Ag–I"}, {"frequency_cm-1": 96, "symmetry": "Eg", "relative_intensity": null, "raman_active": true, "kinetic_energy": "I 75%, Ag 25%", "motion": "stretches Ag–I"}, {"frequency_cm-1": 98, "symmetry": "A1g", "relative_intensity": null, "raman_active": true, "kinetic_energy": "I 100%", "motion": "stretches Ag–I"}, {"frequency_cm-1": 103, "symmetry": "A2u (∥ c)", "relative_intensity": 45, "raman_active": false, "kinetic_energy": "Ag 68%, I 32%", "motion": "stretches Ag–I"}, {"frequency_cm-1": 133, "symmetry": "B2g", "relative_intensity": null, "raman_active": true, "kinetic_energy": "I 54%, Ag 46%", "motion": "stretches Ag–I"}]}, "structure": {"cell": {"a": 8.285, "c": 7.673}, "sites": [["Tl", "4a", 0, 0, 0.25], ["Ag", "4b", 0, 0.5, 0.25], ["I", "8h", 0.1821, 0.6821, 0]], "relaxed_in": "r²SCAN+rVV10", "starting_structure": "a measured one from the Crystallography Open Database"}, "ground_state": {"method": "r²SCAN+rVV10", "program": "dft", "energy_above_hull_meV_per_atom": 0, "magnetic_order": "none"}, "notes_on_the_results": {"notes": ["By symmetry, the optical modes are A1g + B1g + 2B2g + 3Eg, seen in Raman spectra alone; 2A2u + 3Eu, seen in infrared spectra alone; and 2A2g + B1u, seen in neither.", "The Born charges, as means over directions and each element's atoms, are 2.24 for Tl, 1.21 for Ag and −1.73 for I. A line's dipole needn't follow from the mean Born charges, since their principal values run from −2.07 to −1.36 for I.", "The remaining notes are on the crystal's structure and ground state.", "An estimate puts this formula's other structure higher. It rests on a stored DFT result in the DFT code's r²SCAN, shifted by a fit to the scale of the DFT code's r²SCAN+rVV10. Only the shift depends on a structure that a learned potential relaxed."]}, "run_times": {"this_property": ["r²SCAN+rVV10 finite-difference Γ-point phonons with their ground state (8 atoms, 4×4×4 k-mesh): 25 s on 16 vCPUs (AMD EPYC).", "r²SCAN DFPT permittivity and Born charges with their ground state (8 atoms, 4×4×4 k-mesh, further k-points of its own for the field's response): 70 s on 4 vCPUs (Intel Xeon Platinum 8259CL).", "Together these used 11 vCPU-minutes."]}}